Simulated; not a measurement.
{"formula": "Cu3Si", "space_group": "Imm2", "property": "electric field gradients and quadrupole couplings", "method": {"name": "r²SCAN", "program": "dft", "known_error": "In our tests on 74 crystals, 83 quadrupole couplings of various elements lay typically 10% from the measured ones, and within 25% four times in five, though small ones can be far off."}, "notes": ["The gradients are for atoms at rest. Vzz is the tensor's principal value of largest size. A coupling is the size of eQVzz/h, for the isotope's tabulated quadrupole moment Q (Stone, IAEA, INDC(NDS)-0833, 2021). A site's number counts its element's sites in the structure's order."], "caution": "Some of these results are doubtful; see the notes after them.", "structure": {"cell": {"a": 2.636, "b": 8.103, "c": 4.37}, "sites": [["Cu", "2a", 0, 0, 0], ["Cu", "4d", 0, 0.2455, 0.3454], ["Si", "2b", 0, 0.5, 0.004]], "relaxed_in": "r²SCAN", "starting_structure": "a calculated one from the Alexandria database"}, "values": {"sites": {"Cu1": {"Vzz_1e21_V_per_m2": -3.63, "asymmetry": 0.95, "Vzz_axis": "along b", "isotope": "63Cu", "quadrupole_coupling_size_MHz": 19.3, "highest_NQR_line_MHz": 11.0}, "Cu2": {"Vzz_1e21_V_per_m2": 2.72, "asymmetry": 0.55, "Vzz_axis": "at 32° to its shortest bond (to Si)", "isotope": "63Cu", "quadrupole_coupling_size_MHz": 14.5, "highest_NQR_line_MHz": 7.6}, "Si": {"Vzz_1e21_V_per_m2": 1.98, "asymmetry": 0.97}}}, "ground_state": {"method": "r²SCAN", "program": "dft", "energy_above_hull_meV_per_atom": 62, "magnetic_order": "none"}, "notes_on_the_results": {"notes": ["By Löwdin's projections, Cu1's d orbitals hold 9.74 electrons, and dxy + dx²−y² − (dxz + dyz)/2 − dz² is −0.06, with z along the axis of Vzz; Cu2's d orbitals hold 9.75 electrons, and dxy + dx²−y² − (dxz + dyz)/2 − dz² is +0.06, with z along the axis of Vzz. These counts move charge from anions to cations, so they compare only between sites with like neighbours, and to about 0.03 electron. A positive imbalance makes Vzz more positive, but uneven p orbitals, which aren't counted, often outweigh it.", "At Si, a coarser mesh of k-points may change the gradient by up to a quarter, or by 0.04 × 10²¹ V/m² where it is small.", "Where the asymmetry is near 1, Vzz's sign and axis say little.", "The remaining notes are on the crystal's structure and ground state.", "Another structure of this formula, one built by analogy in space group Pmmn, lies 50 meV per atom below the crystal."]}, "run_times": {"this_property": ["r²SCAN single point with electric field gradients, 2 runs (4 atoms): 18 s (8,640 k-points) and 45 s (21,952 k-points) on 16 vCPUs (AMD EPYC).", "r²SCAN single point (4 atoms, 5,184 k-points): 43 s on 4 vCPUs (AMD EPYC).", "Together these used 20 vCPU-minutes."]}}